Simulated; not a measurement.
{"formula": "SrPt2Be2", "space_group": "Fddd", "property": "orbital make-up of the electronic states", "method": {"name": "r²SCAN, with Löwdin's projections of the states", "program": "our DFT code", "known_error": "In our tests on 61 crystals, our DFT code and VASP agreed within 0.05 eV on a centre and 1 point on a share nine times in ten, but another choice of orbitals often changes a share by 10 to 60% of itself, and typically moves a centre by 0.1 eV, or by 0.3 for an early metal's d and 0.7 for a metal's p."}, "notes": ["Our DFT code projects the states on free atoms' orbitals, made orthogonal by Löwdin's method, and our own script averages over energy, so counts and shares are approximate.", "A shell's centre is the mean energy of the middle 80% of its filled states, over all its element's atoms, and its marks are the means around their 10% and 90% points. Its count includes its share of the bonds, so a formally empty shell has one too.", "Energies are from the Fermi level, and states are counted down to −12 eV. A shell may have gaps between its marks, so its centre is a mean and needn't be a level. Weight in a distant band can pull a mark far out, and the centre too.", "Densities of states are of both spins, and are converged to about 5%, except beside narrow peaks and in dips. Those at the Fermi level are averaged over about 0.1 eV, so beside a steep edge they take in its tail.", "The empty d shell of Sr is projected on for the shares, and not for the counts.", "The d shell of Sr is wide enough to take in part of the neighbours' states, so its weight at the Fermi level can be too high.", "These states are calculated without spin–orbit coupling, which would split Pt 5d."], "caution": "Some of these results are doubtful; see the notes after them.", "structure": {"origin_choice": 2, "cell": {"a": 5.743, "b": 9.786, "c": 12.406}, "sites": [["Sr", "8a", 0.125, 0.125, 0.125], ["Pt", "16g", 0.125, 0.125, 0.5021], ["Be", "16f", 0.125, 0.4504, 0.125]], "relaxed_in": "r²SCAN", "starting_structure": "a calculated one from the Alexandria database"}, "values": {"filled_shells": {"Pt 5d": {"electrons_per_atom": 9.0, "centre_eV": -3.91, "lower_mark_eV": -5.6, "upper_mark_eV": -2.6}}, "states_at_the_fermi_level_per_eV_per_atom": 0.093, "mean_states_per_eV_per_atom_in_ranges_from_the_fermi_level": {"−1.5 to 0 eV": 0.25, "−0.3 to 0 eV": 0.23, "0 to 0.3 eV": 0.19, "0 to 1.5 eV": 0.37}, "shares_at_the_fermi_level_percent": {"Sr 4d": 20, "Pt 5d": 14, "the rest": 65}, "states_at_the_fermi_level_per_eV_per_atom_of_its_element": {"Sr 4d": 0.094, "Pt 5d": 0.034}}, "ground_state": {"method": "r²SCAN", "program": "our DFT code", "energy_above_hull_meV_per_atom": 0, "magnetic_order": "none"}, "notes_on_the_results": {"notes": ["Within 1.5 eV of the Fermi level the density of states, per eV and atom and averaged over about 0.1 eV, is highest (0.60) at the upper end of that range. Within 1.5 eV of the Fermi level it is lowest (0.068) at +0.05 eV.", "The rest of the states lies in shells that aren't named, such as most elements' outer s, or in no orbital, as between the atoms. At the Fermi level it is so large that the named shells are a poor description. Most metals' empty p shells aren't projected on, so their neighbours' counts and shares take in part of that weight.", "The remaining notes are on the crystal's structure and ground state.", "The ground state's bands, in r²SCAN, touch or overlap only slightly, and that functional can close a real gap."]}, "run_times": {"this_property": ["Our DFT code, r²SCAN single point with density of states, 2 runs (10 atoms, 8×8×8 k-mesh, 14×14×14 k-mesh for the density of states): 38 to 62 s each on 16 vCPUs (Intel Xeon).", "Of these, the runs added for the analysis of the shells (methods run: r²SCAN) used 17 vCPU-minutes.", "Of these, the runs added for the analysis of the Fermi level (methods run: r²SCAN) used 10 vCPU-minutes.", "A calculation may also rest on runs that weren't added for it."]}}